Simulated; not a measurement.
{"formula": "Cs2NaInBi2", "space_group": "Ibam", "property": "band gap", "method": {"name": "HSE06, without phonons or spin–orbit coupling, but for the values that name the coupling", "program": "dft", "known_error": "In our tests on 56 compounds of Tl, Pb or Bi, HSE06 without spin–orbit coupling missed the measured gap by 0.5 eV on average, and was usually too wide."}, "notes": ["The change that spin–orbit coupling makes to the gap is from HSE06 made self-consistent with it.", "The gap with the coupling is the one to compare with measurement.", "In our tests on 16 gaps under 4 eV, HSE06 with the coupling was 0.2 eV narrower than measured on average, and it can be 1 eV narrower in an ionic crystal.", "Coordinates of k are in the reciprocal axes of the conventional cell.", "The remaining notes are on the crystal's structure and ground state.", "The ground state's two gaps alone don't show whether spin–orbit coupling has inverted the bands."], "caution": "Some of these results are doubtful; see the notes after them.", "values": {"band_gap_eV": 0.78, "gap_type": "indirect", "valence_top_at": "zone-boundary point k = (0, 1, 0)", "conduction_bottom_at": "Γ", "least_direct_gap_eV": 0.88, "least_direct_gap_at": "Γ", "band_gap_with_spin_orbit_eV": 0.19, "least_direct_gap_with_spin_orbit_eV": 0.3}, "structure": {"cell": {"a": 7.504, "b": 17.389, "c": 7.456}, "sites": [["Cs", "8j", 0.2362, 0.17, 0], ["Na", "4a", 0, 0, 0.25], ["In", "4b", 0.5, 0, 0.25], ["Bi", "8j", 0.2207, 0.4041, 0]], "relaxed_in": "r²SCAN+rVV10", "starting_structure": "a calculated one from the Alexandria database"}, "ground_state": {"method": "r²SCAN+rVV10", "program": "dft", "energy_above_hull_meV_per_atom": 0, "band_gap_eV": 0.65, "band_gap_with_spin_orbit_eV": 0.16, "magnetic_order": "none"}, "notes_on_the_results": {"notes": ["In so narrow a gap the coupling may have inverted the bands, which this calculation doesn't check."]}, "run_times": {"this_property": ["HSE06 single point with band energies (12 atoms, 32 k-points, bands at 5 k-points): 23 s on 32 vCPUs (Intel Xeon).", "HSE06 single point with band energies, 2 runs (12 atoms, bands at 7 k-points): 22 s (9 k-points) and 33 s (3×3×3 k-mesh) on 16 vCPUs (Intel Xeon).", "HSE06+SOC single point with band energies, 3 runs (12 atoms, 3×3×3 k-mesh): from 94 s (bands at 4 k-points) to 1.7 min (bands at 1 k-point) on 32 vCPUs, summing to 4.9 min.", "Together these used 3.0 vCPU-hours."]}}